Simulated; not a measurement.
{"property": "binding energies and charge levels of a defect pair", "host": "wurtzite ZnO", "formula": "ZnO", "space_group": "P6_3mc", "defect": "Si on a site of Zn next to Si on a site of Zn", "symbol": "Si_Zn–Si_Zn", "method": "The defects' values and the gaps are calculated by DFT, and not measured. The main ones are the hybrid HSE06's, with PBE0's and r²SCAN's beside them where those were obtained. The program is the DFT code, a plane-wave PAW code, at 420 eV, with one mean-value k-point in each supercell. In every functional the cell is held at r²SCAN's lattice, and the host's sites and the distances between them are r²SCAN's. At each charge r²SCAN relaxed many starts in the small cell (sites, bonds made or broken, spins and random moves), and the best of those in the main cell. HSE06 then relaxed the best few at the charges that might be stable, with further starts where a carrier might settle on one atom. PBE0, whose gap is wider, relaxed HSE06's lowest states again. Charged cells have Kumagai and Oba's correction (Phys. Rev. B 89, 195205), by our own code, with the static permittivity. Band edges are the perfect crystal's in the same functional, a hybrid's from a coarse mesh plus r²SCAN's change to a fine one, and they aren't shifted to the measured gap. As a check of the size, r²SCAN's lowest structures were relaxed again in the large cell. There is no spin–orbit coupling, dispersion term or vibrational energy. Each run's spin is collinear and fixed. Open shells with no net spin were tried only on dangling bonds in a covalent crystal, or where some moments had turned over by themselves. Holes on separate anions were mostly tried only with parallel spins, so their net spin is undecided.", "known_error": "Against 60 measured levels of pairs, most of them in Si and none a deep one in an oxide, this method's HSE06 missed by 0.09 eV on average and by at most 0.42, so close levels or spins may be in the wrong order, and 14 of the 60 came out metastable or at or beyond a band's edge. Against 18 measured binding energies HSE06 missed by 0.21 eV on average and by at most 0.74, nearly always binding too strongly. Other functionals' values weren't checked against measurements. Levels in wide-gap oxides and nitrides are probably less sure, since they move with the share of exact exchange. The large cell moved about 95% of r²SCAN's levels and bindings by 0.09 eV or less, though it tends to move a layered host's further. Searching 61 defects again, with three times the random moves, found a lower state in HSE06 for 5 of them, by 0.2 to 0.5 eV, and at 7 of 183 stable charges.", "definitions": "The two parts are nearest neighbours of their kinds of site, and an interstitial lies beside its partner or on an atom beside it. A binding energy is the separate parts' energy less the pair's, so it's positive where they attract. At a fixed charge the parts share it in the cheapest way that their counted states allow, which may leave a hole (h⁺) or an electron (e⁻) to the crystal. At a given Fermi level each has its own stable charge, and electrons come and go at that level. A neutral defect is the lowest of its neutral state and its charged ones with their carriers given to the crystal, at the band's edge or self-trapped. Each charge has the lowest sites, shape and spin that were found for it, so a level may join states on unlike sites. Levels are thermodynamic. Stable charges, structures and unlabelled values are HSE06's. A level at or just beyond an edge is of a localised state, and may lie inside the real gap, above all where HSE06's is too narrow. Another functional's values are for the same charges, from its own valence band, and may lie outside its own gap. They're left out where no such state was obtained in it, or its lowest isn't counted. A state isn't counted if a carrier has over 30% of its weight spread on the far half of the atoms, so shallow, hydrogen-like levels are missing, and such a donor or acceptor shows as charged across the gap. Nor is one in which the host breaks down at an extreme charge, by joining its anions with more holes than the parts bring or by further atoms leaving their sites, though most that have a milder charge's shape do count, as do most pairs with v_O at +2. Such states weren't searched in full. A state's energy is its cell's less the perfect cell's, with its electrons exchanged at the valence band's top and no reservoir for its atoms. Its nearest atoms are in Å from its middle. An atom's moment is the spin in its share of the cell, which can be a neighbour's dangling bond's. A small v is a vacancy.", "notes_with_values_in_HSE06_unless_they_name_another_method": ["Some of these results are doubtful; see the notes after them."], "band_gap_eV": {"HSE06": 2.53, "PBE0": 3.21, "r2SCAN": 1.24}, "binding_energies": {"at_fixed_charge": [{"reaction": "Si_Zn(+2) + Si_Zn(+2) → Si_Zn–Si_Zn(+4)", "binding_eV": {"HSE06": -2.23, "PBE0": -2.23, "r2SCAN": -2.15, "r2SCAN_in_the_large_cell": -2.16}}], "by_fermi_level_in_HSE06": [{"fermi_level": "the valence band's top", "reaction": "Si_Zn(+2) + Si_Zn(+2) → Si_Zn–Si_Zn(+4)", "binding_eV": {"HSE06": -2.23}}, {"fermi_level": "mid-gap", "reaction": "Si_Zn(+2) + Si_Zn(+2) → Si_Zn–Si_Zn(+4)", "binding_eV": {"HSE06": -2.23}}, {"fermi_level": "the conduction band's bottom", "reaction": "Si_Zn(+2) + Si_Zn(+2) → Si_Zn–Si_Zn(+4)", "binding_eV": {"HSE06": -2.23}}], "between_neutral_defects_in_HSE06": {"binding_eV": {"HSE06": -2.23}, "with_their_carriers_in_the_crystal": ["Si_Zn–Si_Zn(+4)", "Si_Zn(+2)"]}, "further_apart_in_r2SCAN": {"charge": 4, "about": "Some pairings beyond nearest neighbours, on the nearest pair's kinds of site, each relaxed once at its spin, with no search. A negative energy means that it's bound more strongly.", "pairings": [{"sites_apart_Å": 4.56, "energy_above_the_nearest_pair_eV": {"r2SCAN": -0.87}}, {"sites_apart_Å": 4.56, "energy_above_the_nearest_pair_eV": {"r2SCAN": -0.84}}, {"sites_apart_Å": 4.56, "energy_above_the_nearest_pair_eV": {"r2SCAN": -0.83}}, {"sites_apart_Å": 4.56, "energy_above_the_nearest_pair_eV": {"r2SCAN": -0.78}}]}}, "stable_charges_in_HSE06": [4], "charge_transition_levels": [], "levels_at_or_just_beyond_an_edge_in_HSE06": [{"transition": "(+4/+2)", "above_valence_band_eV": {"HSE06": 2.54, "PBE0": 2.92, "r2SCAN": 1.56, "r2SCAN_in_the_large_cell": 1.52}, "below_conduction_band_in_HSE06_eV": -0.01, "below_conduction_band_in_PBE0_eV": 0.3}], "parts_alone": {"Si_Zn": {"stable_charges_in_HSE06": [2], "charge_transition_levels": []}}, "states": [{"method": "HSE06", "charge": 4, "stable_for_fermi_levels_eV": [0.0, 2.53], "net_spin_μB": 0, "structure": "One Si lies on a 4-fold site of Zn, with 4 O at 1.64 to 1.71 Å. One Si lies on a 4-fold site of Zn, with 4 O at 1.64 to 1.71 Å. Those two atoms are 3.07 Å apart. Of the host's other atoms, these have drawn apart: Zn–O from 1.98 to 2.59 Å.", "energy_eV": {"HSE06": 5353.469}, "of_which_Kumagai_Oba_correction_eV": 2.671, "nearest_atoms": ["Si -0.77 -1.33 0.00", "Si 0.77 1.33 0.00", "O 0.64 2.85 -0.59", "O -2.15 -1.98 -0.59", "O 0.55 -2.14 -0.56", "O 2.13 0.60 -0.56", "O -0.82 -1.35 1.65", "O 0.76 1.38 1.65", "O -0.54 0.31 -0.43"]}, {"method": "HSE06", "charge": 3, "stable_for_fermi_levels_eV": null, "net_spin_μB": 1, "structure": "One Si lies on a 4-fold site of Zn, with 4 O at 1.63 to 1.67 Å. One Si lies 0.77 Å from a 4-fold site of Zn, with 3 O at 1.63 to 1.64 Å and 2 Zn at 2.74 Å. Those two atoms are 3.88 Å apart. Its largest moments, in μB, are 0.35 on Si.", "energy_eV": {"HSE06": 5356.856}, "of_which_Kumagai_Oba_correction_eV": 1.499}, {"method": "HSE06", "charge": 2, "stable_for_fermi_levels_eV": null, "net_spin_μB": 0, "structure": "One Si lies on a 4-fold site of Zn, with 4 O at 1.62 to 1.67 Å. One Si lies 0.83 Å from a 4-fold site of Zn, with 3 O at 1.64 to 1.70 Å and 1 Zn at 2.41 Å. Those two atoms are 3.94 Å apart. Of the host's other atoms, these have drawn apart: Zn–O from 1.97 to 2.96 Å.", "energy_eV": {"HSE06": 5358.557}, "of_which_Kumagai_Oba_correction_eV": 0.662}], "search": {"charges_tried": [0, 1, 2, 3, 4], "r2SCAN_relaxations_in_the_small_cell": 285, "r2SCAN_relaxations_in_the_main_cell": 13, "HSE06_relaxations": 4}, "host_crystal": {"lattice": "relaxed in r²SCAN", "primitive_cell_Å": ["3.2351 0.0000 0.0000", "-1.6176 2.8017 0.0000", "0.0000 0.0000 5.2112"], "atoms_Å": ["Zn 0.0000 1.8678 5.2096", "Zn 1.6176 0.9339 2.6040", "O 0.0000 1.8678 1.9767", "O 1.6176 0.9339 4.5823"], "static_permittivity_in_r2SCAN_xx_yy_zz": [8.8, 8.8, 9.7], "supercells": {"small": {"atoms": 72, "nearest_image_Å": 10}, "main": {"atoms": 140, "nearest_image_Å": 12.4, "matrix": [[2, 4, -1], [1, -3, -1], [-4, -3, -1]], "k_point": [0.23, -0.23, 0.25]}, "large": {"atoms": 280, "nearest_image_Å": 16}}}, "notes_on_the_results": {"notes_with_values_in_HSE06_unless_they_name_another_method": ["Si_Zn–Si_Zn(+4) has a charge correction of 2.7 eV, so its energy is less sure."]}, "run_times": ["search of many r²SCAN relaxations, four at a time, in the small cell, 7 runs (72 atoms): 606 to 1,617 s each on 16 vCPUs (AMD EPYC).", "r²SCAN relaxation, in the main cell, 18 runs: 40 to 279 s each on 8 vCPUs (AMD EPYC).", "HSE06 band edges, in the primitive cell (4 atoms): 8 s on 32 vCPUs (AMD EPYC).", "r²SCAN band edges, in the primitive cell, 2 runs (4 atoms): 5 to 10 s each on 32 vCPUs (AMD EPYC).", "HSE06 relaxation, in the main cell, 5 runs: 5 to 14 s each on one H100.", "r²SCAN relaxation, in the large cell: 57 s on 32 vCPUs (AMD EPYC).", "r²SCAN relaxation, in the large cell, 2 runs: 6 s each on one H100.", "PBE0 relaxation, in the main cell, 3 runs: 5 to 6 s each on one H100.", "PBE0 band edges, in the primitive cell (4 atoms): 7 s on 32 vCPUs (AMD EPYC)."]}